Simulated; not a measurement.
{"formula": "Ta3S5", "space_group": "P1", "property": "surface energy and work function", "of": {"face": "(0 0 1)", "terminations": ["S, with S at 0.09 Å and Ta at 0.65 Å beneath it as cut", "Ta, with S at 0.47 Å and S at 0.63 Å beneath it as cut"]}, "method": {"name": "r²SCAN on a slab", "program": "dft", "known_error": "In our r²SCAN tests, work functions were 0.2 eV too low on average and up to 0.7 (37 faces of 16 crystals), and five elements' mean surface energies within 21% of measurement; compounds' are untested."}, "notes": ["The surface stress is rough: in our test on one face of a metal, it went from 0.8 to 1.9 N/m with the mesh and the thickness.", "The cut breaks 12.5 Ta–S (2.43 to 2.52 Å) and 9.4 Ta–Ta (3.31 to 3.38 Å) bonds per nm², for the two new faces together.", "The slab's two sides differ, so its energy and stress are their means, and any pair of numbers is in the order of the terminations.", "The slab is bare and stoichiometric. A learned potential (PET-OMat) chose its cut and starting positions, from which r²SCAN relaxed it, with its middle held. A reconstruction may have been missed, and no other thickness was tried.", "The values leave out spin–orbit coupling."], "caution": "Some of these results are doubtful; see the notes after them.", "structure": {"cell": {"a": 7.875, "b": 8.832, "c": 9.192, "alpha": 93.97, "beta": 95.14, "gamma": 113.4}, "sites": [["Ta", "1a", 0, 0, 0], ["Ta", "1a", 0.0306, 0.8968, 0.5038], ["Ta", "1a", 0.1412, 0.3086, 0.6042], ["Ta", "1a", 0.233, 0.7051, 0.703], ["Ta", "1a", 0.3391, 0.1039, 0.8016], ["Ta", "1a", 0.4346, 0.5026, 0.8957], ["Ta", "1a", 0.544, 0.908, 0.0031], ["Ta", "1a", 0.5924, 0.3949, 0.5974], ["Ta", "1a", 0.6381, 0.303, 0.1068], ["Ta", "1a", 0.7394, 0.7068, 0.2016], ["Ta", "1a", 0.8385, 0.1032, 0.3004], ["Ta", "1a", 0.9357, 0.5042, 0.4033], ["S", "1a", 0.0038, 0.0539, 0.7336], ["S", "1a", 0.0452, 0.9534, 0.249], ["S", "1a", 0.1065, 0.4529, 0.8319], ["S", "1a", 0.1321, 0.3565, 0.3424], ["S", "1a", 0.2078, 0.8539, 0.9343], ["S", "1a", 0.2295, 0.7528, 0.4433], ["S", "1a", 0.3038, 0.2536, 0.0315], ["S", "1a", 0.3251, 0.1427, 0.5354], ["S", "1a", 0.4119, 0.6562, 0.1267], ["S", "1a", 0.431, 0.5672, 0.6347], ["S", "1a", 0.5085, 0.0504, 0.2313], ["S", "1a", 0.5318, 0.9544, 0.7408], ["S", "1a", 0.6016, 0.4526, 0.3321], ["S", "1a", 0.6411, 0.354, 0.8483], ["S", "1a", 0.704, 0.8527, 0.4275], ["S", "1a", 0.7321, 0.7473, 0.9325], ["S", "1a", 0.8046, 0.2512, 0.5308], ["S", "1a", 0.8382, 0.1702, 0.0401], ["S", "1a", 0.8986, 0.6492, 0.6347], ["S", "1a", 0.933, 0.5556, 0.1444]], "relaxed_in": "r²SCAN", "starting_structure": "a guess, made by putting other elements into another crystal's structure, and relaxing or resizing it with learned potentials", "slab": {"atoms": 64, "thickness_A": 18.2, "surface_cell": {"a": 7.88, "b": 8.83, "gamma": 113.4}}}, "values": {"mean_surface_energy_J_per_m2": 1.09, "work_function_eV": [5.52, 4.46], "mean_tensile_surface_stress_averaged_over_directions_N_per_m": 0.0, "outer_atoms_move_out_from_slab_middle_A": [{"S": 0.03}, {"Ta": -0.43}]}, "ground_state": {"method": "r²SCAN", "program": "dft", "energy_above_hull_meV_per_atom": 0, "magnetic_order": "none"}, "notes_on_the_results": {"notes": ["Relaxing moves S atoms by up to 1.7 Å, so the values are of a face that has rearranged, and may no longer end as it was cut.", "Another cut of this face gives 1.13 J/m², as the mean of its two sides.", "The remaining notes are on the crystal's structure and ground state.", "The ground state's bands, in r²SCAN, touch or overlap only slightly, and that functional can close a real gap."]}, "run_times": {"this_property": ["The learned potential PET-OMat, first guess at the structure, which DFT may not use (32 atoms): 11 s on 4 vCPUs (AMD EPYC).", "The learned potential PET-OMat, screening and relaxations of candidate slabs, 4 runs: from 67 s (at most 112 atoms, 1 face) to 3.9 min (at most 112 atoms, 12 faces) on 16 vCPUs (AMD EPYC), summing to 9.7 min.", "r²SCAN relaxation in a fixed cell, 6 runs (64 atoms, cell with vacuum): from 2.7 min (25 k-points, 7 steps) to 5.2 min (20 k-points, 13 steps) on 16 vCPUs (AMD EPYC), summing to 24 min.", "r²SCAN single point, 9 runs: from 2.0 min to 3.0 min (both of those: 64 atoms, 35 k-points, cell with vacuum) on 16 vCPUs (AMD EPYC), summing to 22 min.", "Together these used 15 vCPU-hours.", "These runs were for 6 cuts of its faces together."]}}